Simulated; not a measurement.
{"material": "amorphous Zn₇₀Mg₃₀ oxide", "family": "amorphous oxide semiconductors", "design": {"base": "Zn", "second": "Mg", "second_percent": 30, "third": null, "third_percent": 0, "fourth": null, "fourth_percent": 0}, "nominal_atomic_percent": {"Mg": 15.0, "O": 50.0, "Zn": 35.0}, "method": "One cell of this glass, which learned potentials quenched from the melt and DFT then relaxed. One cell's values scatter about the glass's. Springs kept the hot anions from pairing. So fast a quench leaves more disorder than a real glass has, and the composition may really crystallise or unmix. VASP then calculated the cells in r²SCAN+rVV10 at one k-point, without spin. A cell counts as relaxed if no force is over 0.15 eV/Å. A learned potential proposes how the ions follow a strain or a field, and directions in which it slides are pinned. That can leave one cell's modulus a fifth too high. The moduli are Voigt's averages, an upper bound. Neighbours are counted within 1.32 times the cation's usual distance to its three nearest anions, and their means are over the cations. The mean bond length averages each kind of bond's median. The formation energy is from the elements' crystals and molecules, whose runs had their own cutoff and k-meshes, with no correction. The electrons' responses are plain r²SCAN's. ε∞ is from our DFT code, by perturbation theory on a 3×3×3 mesh, with the cells as VASP had relaxed them. The ions' part of κ is VASP's, with Born charges from a finite field at one k-point. The spectrum is VASP's, of independent electrons on a 3×3×3 mesh, with the empty bands raised by HSE06's shift. Tauc's line is fitted where α is 30,000 to 200,000 per cm, and no gap is given where it ends well below the cells' lowest transitions. The index is at 633 nm, from our DFT code's ε∞, with that spectrum's dispersion.", "check_against_measurements": {"summary": "Against measurements on dense films and bulk glasses of oxides and oxynitrides, this method's mean error, and its root-mean-square error in a change, were: density 1% low and 5% (45 cases); Young's modulus 18% low and 21% (29 cases); index 1% high and 3% (34 cases); dielectric constant κ 3% low and 37% (76 cases); Tauc gap 13% low and 23% (31 cases, and 1 with no value). Over amorphous materials of all sorts, they were 1% high and 2% for 50 bond lengths, and 1% high and 13% for 53 coordination numbers. No formation energy or thermal conductivity was compared. Those cases had ε∞ from VASP's finite field at one k-point, so the index and κ with our DFT code's ε∞ haven't been compared with measurements.", "properties": {"density": {"bar": "met", "least_change_taken_as_resolved": "12%"}, "Young's modulus": {"bar": "missed, with an error in a change of 21% (23% among films), against a bar of 11% and 64% for predicting no change", "least_change_taken_as_resolved": "26%"}, "refractive index": {"bar": "missed, with an error in a change of 4.1% among films, against a bar of 3.5% and 19% for predicting no change", "least_change_taken_as_resolved": "7%"}, "dielectric constant κ": {"bar": "missed, with an error in a change of 37% (45% among films), against a bar of 15% and 90% for predicting no change", "least_change_taken_as_resolved": "57%"}, "mean bond length": {"bar": "missed, with an error in a change of 2.7% among films, against a bar of 2% and 22% for predicting no change", "least_change_taken_as_resolved": "4%"}, "mean coordination number": {"bar": "missed, with an error in a change of 13% (15% among films), against a bar of 10% and 69% for predicting no change", "least_change_taken_as_resolved": "17%"}}}, "atoms_in_the_cell": {"Mg": 15, "O": 50, "Zn": 35}, "density_g_per_cm3": 4.8, "youngs_modulus_gpa": 95.818, "mean_coordination": 4.1, "mean_bond_length_angstrom": 1.981, "formation_energy_ev_per_atom": -1.905, "static_dielectric_constant": 11.431, "refractive_index": 2.017, "bulk_modulus_gpa": 100.404, "shear_modulus_gpa": 35.728, "electronic_dielectric_constant": 3.86, "hse06_gap_between_levels_at_gamma_ev": 2.745, "failures": [], "structure_from_the_learned_potential": {"cubic_cell_side_angstrom": 10.643, "positions_angstrom": {"Mg": [[7.903, 5.804, 1.522], [3.327, 10.461, 0.119], [8.446, 8.645, 2.234], [3.143, 2.579, 8.48], [2.358, 5.787, 4.826], [5.394, 9.051, 8.082], [0.472, 8.811, 4.398], [4.539, 3.001, 3.832], [1.766, 0.743, 3.747], [7.587, 9.555, 5.414], [5.305, 8.09, 0.338], [8.78, 7.053, 4.964], [0.045, 6.153, 2.302], [5.868, 5.426, 9.66], [8.876, 0.971, 10.33]], "O": [[0.918, 5.06, 3.737], [7.142, 9.798, 7.443], [8.758, 3.259, 8.378], [9.062, 10.191, 1.116], [9.793, 2.542, 0.414], [6.389, 7.485, 9.056], [4.31, 9.49, 1.55], [1.499, 9.665, 2.857], [4.188, 8.249, 3.928], [6.7, 5.123, 7.794], [3.882, 1.531, 9.99], [10.625, 1.405, 3.098], [9.013, 4.572, 2.851], [9.551, 8.581, 5.978], [6.939, 7.646, 5.483], [0.964, 10.574, 5.352], [4.972, 3.304, 1.888], [0.051, 2.808, 5.903], [4.325, 4.115, 9.044], [2.403, 4.687, 6.516], [5.124, 0.97, 4.298], [4.161, 9.104, 9.607], [4.107, 9.78, 6.719], [7.115, 9.647, 3.372], [1.24, 3.024, 8.768], [2.155, 3.858, 0.855], [7.254, 7.702, 1.033], [2.007, 6.3, 9.191], [6.142, 3.423, 5.03], [6.575, 5.887, 3.02], [9.571, 0.53, 8.486], [1.322, 0.373, 0.085], [9.695, 5.831, 0.434], [9.735, 8.448, 9.366], [6.966, 1.182, 0.115], [1.442, 9.07, 7.997], [5.959, 1.759, 7.561], [10.278, 6.052, 7.819], [4.602, 6.202, 0.476], [4.285, 7.126, 7.241], [7.176, 4.52, 0.19], [1.693, 7.55, 5.415], [8.686, 5.208, 5.52], [7.64, 2.109, 2.687], [1.735, 6.959, 1.605], [8.273, 0.825, 5.541], [3.742, 4.963, 3.709], [9.701, 7.637, 3.314], [2.653, 2.423, 3.939], [2.999, 1.64, 6.834]], "Zn": [[7.427, 0.345, 1.943], [10.148, 4.265, 4.687], [6.713, 2.938, 1.171], [4.857, 5.336, 2.194], [0.416, 9.981, 9.378], [7.433, 4.536, 4.115], [6.96, 1.689, 4.446], [3.501, 8.243, 5.741], [5.692, 1.418, 9.429], [2.828, 8.328, 2.346], [1.044, 2.449, 0.013], [2.19, 3.945, 2.788], [7.821, 1.066, 7.446], [0.059, 6.725, 9.73], [2.179, 10.483, 6.833], [4.703, 0.885, 6.187], [5.082, 9.971, 3.258], [6.32, 6.845, 7.093], [2.917, 7.984, 8.723], [5.794, 7.285, 3.98], [2.025, 2.901, 5.718], [10.339, 2.298, 7.792], [0.21, 10.554, 1.72], [9.506, 2.768, 2.346], [3.657, 5.421, 7.807], [8.675, 4.933, 7.419], [6.17, 3.564, 6.94], [2.65, 5.84, 0.377], [0.464, 7.637, 6.94], [8.997, 9.257, 7.723], [1.087, 4.801, 8.004], [8.026, 7.907, 9.972], [3.939, 3.265, 0.301], [8.995, 4.113, 10.177], [10.088, 1.123, 5.01]]}}, "structure_relaxed_by_dft": {"cubic_cell_side_angstrom": 10.61, "positions_angstrom": {"Mg": [[7.876, 5.776, 1.51], [3.317, 10.432, 0.127], [8.403, 8.613, 2.233], [3.135, 2.573, 8.454], [2.363, 5.776, 4.817], [5.399, 9.039, 8.053], [0.459, 8.78, 4.413], [4.534, 2.993, 3.816], [1.777, 0.728, 3.736], [7.556, 9.548, 5.422], [5.291, 8.067, 0.338], [8.742, 7.04, 4.957], [0.031, 6.143, 2.275], [5.845, 5.419, 9.622], [8.85, 0.943, 10.297]], "O": [[0.929, 5.076, 3.705], [7.131, 9.815, 7.442], [8.678, 3.154, 8.309], [9.029, 10.144, 1.111], [9.75, 2.528, 0.389], [6.372, 7.468, 9.03], [4.298, 9.454, 1.545], [1.493, 9.614, 2.87], [4.145, 8.203, 3.904], [6.688, 5.111, 7.785], [3.854, 1.53, 9.964], [0.004, 1.409, 3.081], [8.997, 4.571, 2.833], [9.522, 8.561, 5.959], [6.91, 7.644, 5.47], [0.963, 10.546, 5.342], [4.963, 3.291, 1.886], [0.047, 2.813, 5.886], [4.32, 4.098, 9.016], [2.397, 4.668, 6.484], [5.108, 0.972, 4.272], [4.165, 9.095, 9.575], [4.107, 9.747, 6.695], [7.091, 9.619, 3.38], [1.239, 3.017, 8.746], [2.146, 3.849, 0.85], [7.219, 7.666, 1.033], [2.008, 6.27, 9.126], [6.115, 3.411, 5.02], [6.559, 5.869, 3.007], [9.585, 0.513, 8.48], [1.336, 0.37, 0.117], [9.647, 5.798, 0.418], [9.714, 8.412, 9.329], [6.945, 1.172, 0.119], [1.444, 9.033, 7.992], [5.91, 1.765, 7.532], [10.214, 6.009, 7.818], [4.577, 6.189, 0.466], [4.279, 7.106, 7.218], [7.142, 4.505, 0.176], [1.674, 7.518, 5.417], [8.658, 5.197, 5.499], [7.634, 2.109, 2.683], [1.661, 6.987, 1.485], [8.254, 0.838, 5.54], [3.742, 4.955, 3.702], [9.663, 7.611, 3.308], [2.657, 2.409, 3.918], [2.982, 1.632, 6.819]], "Zn": [[7.398, 0.345, 1.948], [10.13, 4.271, 4.663], [6.704, 2.927, 1.168], [4.847, 5.327, 2.18], [0.438, 9.918, 9.399], [7.41, 4.52, 4.106], [6.948, 1.691, 4.436], [3.485, 8.218, 5.723], [5.664, 1.4, 9.396], [2.804, 8.281, 2.313], [1.04, 2.429, 0.021], [2.183, 3.929, 2.781], [7.808, 1.154, 7.444], [0.089, 6.707, 9.725], [2.169, 10.442, 6.832], [4.686, 0.888, 6.157], [5.048, 9.933, 3.255], [6.318, 6.829, 7.075], [2.938, 7.955, 8.684], [5.766, 7.262, 3.969], [2.019, 2.887, 5.692], [10.338, 2.256, 7.767], [0.204, 10.496, 1.732], [9.497, 2.774, 2.326], [3.644, 5.403, 7.782], [8.638, 4.88, 7.393], [6.12, 3.568, 6.931], [2.635, 5.808, 0.351], [0.447, 7.601, 6.95], [8.99, 9.279, 7.699], [1.07, 4.78, 7.953], [8.018, 7.865, 9.944], [3.935, 3.258, 0.298], [8.948, 4.088, 10.108], [10.058, 1.128, 4.987]]}}, "run_times": ["r²SCAN response to a field in our DFT code, 4 runs (100 atoms): 24 to 27 s each on one H100."]}